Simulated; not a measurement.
{"formula": "Rb5Li6B11O22", "space_group": "C2", "property": "relaxed structure and ground state", "method": {"name": "PBEsol", "program": "dft", "in_general": "The crystal is relaxed with density functional theory in a plane-wave PAW code, using PBEsol, a GGA functional, with spin. DFT starts from a learned potential's guess (PET-MAD or PET-OMat) where that lies near the starting structure, and from the starting structure too where the guess goes far. A few collinear magnetic orders are tried wherever a moment survives, and the relaxation keeps the starting symmetry unless such an order lowers it. All this is at 0 K, for perfectly ordered crystals, without zero-point energy, spin–orbit coupling, a Hubbard U or long-range dispersion forces."}, "structure": {"cell": {"a": 11.657, "b": 7.139, "c": 13.733, "beta": 107.36}, "sites": [["Rb", "2a", 0, 0, 0], ["Rb", "4c", 0.1847, 0.1404, 0.7867], ["Rb", "4c", 0.1993, 0.3255, 0.4117], ["Li", "4c", 0.0799, 0.5199, 0.5941], ["Li", "4c", 0.2099, 0.3044, 0.0462], ["Li", "4c", 0.2243, 0.6701, 0.7676], ["B", "2b", 0, 0.1423, 0.5], ["B", "4c", 0.0058, 0.8494, 0.4093], ["B", "4c", 0.0114, 0.7092, 0.7655], ["B", "4c", 0.0491, 0.4104, 0.1641], ["B", "4c", 0.1459, 0.5521, 0.9258], ["B", "4c", 0.1577, 0.9042, 0.3168], ["O", "2b", 0, 0.3312, 0.5], ["O", "2b", 0, 0.7424, 0.5], ["O", "4c", 0.0465, 0.0392, 0.59], ["O", "4c", 0.0542, 0.5276, 0.2459], ["O", "4c", 0.0635, 0.4031, 0.914], ["O", "4c", 0.0619, 0.7429, 0.6815], ["O", "4c", 0.0712, 0.8566, 0.2251], ["O", "4c", 0.1173, 0.7034, 0.8592], ["O", "4c", 0.1313, 0.8737, 0.4079], ["O", "4c", 0.1416, 0.3059, 0.1584], ["O", "4c", 0.2357, 0.4769, 0.6822], ["O", "4c", 0.2492, 0.048, 0.0006]], "relaxed_in": "PBEsol", "starting_structure": "a measured one from the Crystallography Open Database", "before_relaxation": {"space_group": "C2", "cell": {"a": 11.625, "b": 7.101, "c": 13.744, "beta": 106.87}, "sites": [["Rb", "2a", 0, 0, 0], ["Rb", "4c", 0.1758, 0.1466, 0.7871], ["Rb", "4c", 0.2034, 0.3501, 0.4114], ["Li", "4c", 0.0799, 0.5226, 0.5963], ["Li", "4c", 0.2077, 0.3151, 0.0458], ["Li", "4c", 0.2266, 0.6755, 0.7673], ["B", "2b", 0, 0.1541, 0.5], ["B", "4c", 0.0058, 0.8561, 0.4099], ["B", "4c", 0.0134, 0.7168, 0.7655], ["B", "4c", 0.048, 0.4195, 0.1646], ["B", "4c", 0.1471, 0.5635, 0.9269], ["B", "4c", 0.1573, 0.9113, 0.3168], ["O", "2b", 0, 0.3392, 0.5], ["O", "2b", 0, 0.7504, 0.5], ["O", "4c", 0.0457, 0.0479, 0.5894], ["O", "4c", 0.0498, 0.5354, 0.2453], ["O", "4c", 0.0629, 0.416, 0.9139], ["O", "4c", 0.0642, 0.7543, 0.6813], ["O", "4c", 0.0698, 0.8657, 0.225], ["O", "4c", 0.1184, 0.7156, 0.8587], ["O", "4c", 0.1306, 0.8768, 0.4061], ["O", "4c", 0.14, 0.3174, 0.1591], ["O", "4c", 0.2362, 0.4804, 0.6836], ["O", "4c", 0.2495, 0.0596, 0.0011]]}}, "values": {"volume_Å3_per_atom": 12.4, "density_g_per_cm3": 2.86, "formation_energy_eV_per_atom": -2.388, "band_gap_eV": 4.41, "least_direct_gap_eV": 4.56, "magnetic_order": "none"}, "measured": ["Measured at 153 K: a = 11.625 Å, b = 7.101 Å, c = 13.744 Å and β = 106.87° (Yang et al., Crystal Growth & Design, 2011; COD 4500907). The relaxed volume is 0.5% larger. In the measured cell, the relaxed fractional coordinates put every atom within 0.13 Å of its measured place."], "notes_on_the_results": {"notes": ["Relaxed Rb₅Li₆B₁₁O₂₂: space group C2, 44 atoms in the primitive cell, 12.40 Å³ per atom, 2.86 g/cm³", "Neighbours: Rb1 and Rb2 have 10 O at 2.80 to 3.57 Å and 2 Li at 3.19 to 3.41 Å [more O from 3.85 Å]. Rb3 has 10 O at 2.69 to 3.51 Å and 1 Li at 3.07 Å [1 more O at 3.77 Å]. Li1 has 4 O at 1.88 to 2.08 Å [LiO₄, with angles of 70 to 147°]. Li2 has 5 O at 1.93 to 2.20 Å. Li3 has 4 O at 1.84 to 2.03 Å [LiO₄, with angles of 72 to 133°]. B1, B4, B5 and B6 have 3 O at 1.33 to 1.43 Å. B2 and B3 have 4 O at 1.46 to 1.49 Å. O1, O10, O11 and O12 have 1 B at 1.33 to 1.35 Å, 2 Li at 1.84 to 2.03 Å and 2 Rb at 2.88 to 3.18 Å. O2 and O6 have 2 B at 1.46 to 1.48 Å (118 to 121° apart) and 2 Li at 1.98 to 2.08 Å. O3, O4 and O9 have 2 B at 1.39 to 1.49 Å (116 to 123° apart) and 2 Rb (1 at 2.69 to 2.80 and 1 at 3.31 to 3.34 Å). O5 has 2 B at 1.41 and 1.43 Å (120° apart), 1 Li at 2.20 Å and 2 Rb at 3.17 and 3.28 Å. O7 has 2 B at 1.40 and 1.46 Å (114° apart) and 3 Rb (1 at 3.12, 1 at 3.28 and 1 at 3.57 Å). O8 has 2 B at 1.39 and 1.49 Å (124° apart), 2 Li at 2.03 and 2.17 Å and 2 Rb at 3.42 and 3.44 Å. The shortest Li–B distance is 2.38 Å, Li–Li 2.62 Å and Rb–B 3.20 Å.", "Formation energy: −2.388 eV per atom, from bcc Rb (space group Im-3m), bcc Li (space group Im-3m), α-rhombohedral B (space group R-3m) and O₂ molecules.", "Magnetism: no moments survive from a start with parallel spins.", "Band gap (PBEsol): 4.41 eV, indirect, from a point near k = (0, 0.67, 0) to Γ. The least direct gap is 4.56 eV, at Γ. Here k is in the reciprocal axes of the conventional cell."]}, "run_times": {"this_calculation": ["The learned potential PET-MAD, first guess at the structure, which DFT may not use (44 atoms): 37 s on 4 vCPUs (Intel Xeon).", "PBEsol single point, 2 runs (44 atoms): 11 s (24 k-points, spin-polarised) and 17 s (72 k-points) on 16 vCPUs (AMD EPYC).", "PBEsol relaxation (44 atoms, 24 k-points, 7 steps): 22 s on 16 vCPUs (Intel Xeon).", "PBEsol single point with band energies, 2 runs (44 atoms, 24 k-points): 10 s (bands at 15 k-points) and 31 s (bands at 53 k-points) on 16 vCPUs.", "Together these used 27 vCPU-minutes."]}}